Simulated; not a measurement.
{"formula": "Tl3Mn2SnCl9", "space_group": "P-3m1", "property": "Bader charges", "method": {"name": "r²SCAN+U+rVV10 (U = 1.7 eV on Mn), with Bader's analysis of the density", "program": "our DFT code", "known_error": "In our tests on over 100 crystals, our DFT code's and VASP's mean charges of an element differed by 0.01 e in the median, and by about 0.3 e at most, in perchlorates, where our DFT code's match a calculation with all the electrons."}, "notes": ["A Bader charge is not an oxidation state: in a salt it's usually smaller, and in an alloy it also counts how the atoms share the space.", "Our own script averages the atoms' charges, and gives any maximum of the density on a bond between two like atoms of a non-metal or metalloid to those atoms.", "The values leave out spin–orbit coupling.", "The remaining notes are on the crystal's structure and ground state.", "In our tests on five chlorides and bromides, the gap in r²SCAN with a U was up to 1.5 eV too narrow.", "With spin–orbit coupling a gap in r²SCAN+U+rVV10 is usually too narrow, so it needn't be nearer the real one than the gap without.", "r²SCAN+U+rVV10 can choose the wrong magnetic order, or give one to a crystal that really has none."], "values": {"mean_charges_e": {"Tl": 0.81, "Mn": 1.45, "Sn": 1.38, "Cl": -0.75}, "mean_basin_volumes_Å3": {"Tl": 33.8, "Mn": 10.8, "Sn": 20.6, "Cl": 29.8}}, "structure": {"cell": {"a": 7.182, "c": 9.24}, "sites": [["Tl", "1a", 0, 0, 0], ["Tl", "2d", "1/3", "2/3", 0.2843], ["Mn", "2d", "1/3", "2/3", 0.8406], ["Sn", "1b", 0, 0, 0.5], ["Cl", "3e", 0.5, 0, 0], ["Cl", "6i", 0.1695, 0.8305, 0.6915]], "relaxed_in": "r²SCAN+U+rVV10 (U = 1.7 eV on Mn)", "starting_structure": "a calculated one from the Alexandria database"}, "ground_state": {"method": "r²SCAN+U+rVV10", "program": "our DFT code", "energy_above_hull_meV_per_atom": 52, "magnetic_order": "antiferromagnetic"}, "run_times": {"this_property": ["Our DFT code, r²SCAN+U+rVV10 single point with Bader charges (15 atoms, 108 k-points, spin-polarised): 44 s on 16 vCPUs (Intel Xeon)."]}}